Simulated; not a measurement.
{"formula": "BaCaAg2P2", "space_group": "P-3m1", "property": "relaxed structure and formation energy", "method": {"name": "r²SCAN", "program": "dft", "known_error": "On compounds other than oxides and halides in our tests, it missed measured formation enthalpies by 0.06 eV per atom and volumes by 1.6% on average. Its competing phases and elements may have used any of our builds. Put on one zero, their energies agreed within 0.13 meV per atom in nine of ten, but about one magnetic run in fifty ended in another state."}, "notes": ["A learned potential took the relaxation's first steps, and DFT finished it. No distortion of lower symmetry was looked for, except any that an order of spins or orbitals brings, so the crystal may be unstable against one.", "The hull is built from a list of measured and predicted phases of these elements, in the same method. Most of those were relaxed by a learned potential and then loosely by DFT, which in a few left the potential's cell as it was.", "In our tests the cohesive energies of 22 transition metals missed by 0.4 eV per atom on average, and a compound carries its elements' errors in proportion.", "The formation energy is relative to bcc Ba, fcc Ca, fcc Ag and black P (measured enthalpies usually start from red P or else from white P, which lies higher).", "Our list of phases has no other structure of this formula, so none was compared."], "caution": "Some of these results are doubtful; see the notes after them.", "values": {"formation_energy_eV_per_atom": -0.871, "energy_above_hull_meV_per_atom": 11, "cohesive_energy_eV_per_atom": 3.64, "band_gap_eV": 0.26, "gap_is_direct": false, "least_direct_gap_eV": 0.73, "density_g_per_cm3": 5.4, "volume_Å3_per_atom": 23.32, "magnetic_order": "none", "dimensions_of_bonding": 3, "is_polar": false, "nearest_neighbours_Å": {"Ag–P": 2.55, "Ca–Ag": 3.12, "Ba–P": 3.4}, "neighbours": {"Ba": "6 P at 3.40 Å [BaP₆ octahedron, angles 81 to 99°]", "Ca": "6 Ag at 3.12 Å and 6 P at 3.18 Å [CaP₆ octahedron]", "Ag": "3 P at 2.55 Å and 3 Ca at 3.12 Å [AgP₃ trigonal plane]", "P": "3 Ag at 2.55 Å, 3 Ca at 3.18 Å and 3 Ba at 3.40 Å"}, "shortest_distances_of_other_pairs_Å": {"Ba–Ag": 3.47}, "lowest_mixture_of_other_formulas": [{"formula": "BaAgP", "space_group": "P6_3/mmc", "share_of_atoms": 0.5, "formation_energy_eV_per_atom": -0.888, "structure_is_from": "the Materials Project"}, {"formula": "CaAgP", "space_group": "P-62m", "share_of_atoms": 0.5, "formation_energy_eV_per_atom": -0.876, "structure_is_from": "the Materials Project"}], "energy_above_that_mixture_meV_per_atom": 11}, "structure": {"cell": {"a": 4.416, "c": 8.282}, "sites": [["Ba", "1a", 0, 0, 0], ["Ca", "1b", 0, 0, 0.5], ["Ag", "2d", "1/3", "2/3", 0.2839], ["P", "2d", "1/3", "2/3", 0.7288]], "relaxed_in": "r²SCAN", "before_relaxation": {"source": "a calculated one from the Alexandria database", "space_group": "P-3m1", "cell": {"a": 4.441, "c": 8.335}, "sites": [["Ba", "1a", 0, 0, 0], ["Ca", "1b", 0, 0, 0.5], ["Ag", "2d", "1/3", "2/3", 0.2846], ["P", "2d", "1/3", "2/3", 0.7291]]}}, "notes_on_the_results": {"notes": ["With a gap as narrow as this crystal's, r²SCAN can put the wrong valley lowest, as it does in Ge.", "Through its 6 P, Ba shares faces with 2 Ca, edges with 6 Ba and 6 Ag, and corners with 12 Ca and 6 Ag. Through its 6 P, Ca shares faces with 2 Ba, edges with 6 Ca and 6 Ag, and corners with 12 Ba and 6 Ag. Through its 3 P, Ag shares edges with 3 Ba and 3 Ca, and corners with 3 Ba, 3 Ca and 6 Ag (Ag–P–Ag 120°).", "No moments survive from a start with parallel spins.", "The band gap is indirect, from Γ to L. The least direct gap lies at Γ.", "In r²SCAN, a gap as narrow as this crystal's is often half the real one, or less."]}, "run_times": {"relaxation_and_ground_state": ["The learned potential PET-MAD, first guess at the structure, which DFT may not use (6 atoms): 14 s on 4 vCPUs (AMD EPYC).", "r²SCAN single point, 5 runs (6 atoms): from 8 s (75 k-points, spin-polarised) to 12 s (576 k-points) on 4 vCPUs (AMD EPYC), summing to 46 s.", "r²SCAN relaxation (6 atoms, 196 k-points, 5 steps): 13 s on 4 vCPUs (AMD EPYC).", "r²SCAN single point with band energies, 2 runs (6 atoms, 196 k-points): 10 s (bands at 45 k-points) and 15 s (bands at 118 k-points) on 4 vCPUs (AMD EPYC).", "Together these used 6.5 vCPU-minutes."]}}